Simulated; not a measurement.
{"formula": "Ca12MgZn6", "space_group": "Im-3", "property": "orbital make-up of the electronic states", "method": {"name": "r²SCAN, with Löwdin's projections of the states", "program": "our DFT code", "known_error": "In our tests on 61 crystals, our DFT code and VASP agreed within 0.05 eV on a centre and 1 point on a share nine times in ten, but another choice of orbitals often changes a share by 10 to 60% of itself, and typically moves a centre by 0.1 eV, or by 0.3 for an early metal's d and 0.7 for a metal's p."}, "notes": ["Our DFT code projects the states on free atoms' orbitals, made orthogonal by Löwdin's method, and our own script averages over energy, so counts and shares are approximate.", "A shell's centre is the mean energy of the middle 80% of its filled states, over all its element's atoms, and its marks are the means around their 10% and 90% points. Its count includes its share of the bonds, so a formally empty shell has one too.", "In our tests against measurement (in arXiv:1505.05245 and arXiv:2007.11150), r²SCAN put the d states of Zn and Cd 1.6 to 3.2 eV too high.", "Energies are from the Fermi level, and states are counted down to −17 eV. A shell may have gaps between its marks, so its centre is a mean and needn't be a level. Weight in a distant band can pull a mark far out, and the centre too.", "Densities of states are of both spins, and are converged to about 5%, except beside narrow peaks and in dips. Those at the Fermi level are averaged over about 0.1 eV, so beside a steep edge they take in its tail.", "The empty d shell of Ca is projected on for the shares, and not for the counts.", "The d shell of Ca is wide enough to take in part of the neighbours' states, so its weight at the Fermi level can be too high."], "caution": "Some of these results are doubtful; see the notes after them.", "structure": {"cell": {"a": 10.601}, "sites": [["Ca", "24g", 0, 0.1856, 0.2961], ["Mg", "2a", 0, 0, 0], ["Zn", "12e", 0.1185, 0, 0.5]], "relaxed_in": "r²SCAN", "starting_structure": "a calculated one from the Alexandria database"}, "values": {"filled_shells": {"Zn 3d": {"electrons_per_atom": 10.0, "centre_eV": -7.38, "lower_mark_eV": -7.7, "upper_mark_eV": -7.2}}, "states_at_the_fermi_level_per_eV_per_atom": 0.78, "mean_states_per_eV_per_atom_in_ranges_from_the_fermi_level": {"−1.5 to 0 eV": 0.6, "−0.3 to 0 eV": 0.79, "0 to 0.3 eV": 1.01, "0 to 1.5 eV": 0.94}, "shares_at_the_fermi_level_percent": {"Ca 3d": 59, "the rest": 40}, "states_at_the_fermi_level_per_eV_per_atom_of_its_element": {"Ca 3d": 0.73, "Zn 3d": 0.004}}, "ground_state": {"method": "r²SCAN", "program": "our DFT code", "energy_above_hull_meV_per_atom": 25, "magnetic_order": "none"}, "notes_on_the_results": {"notes": ["Within 1.5 eV of the Fermi level the density of states, per eV and atom and averaged over about 0.1 eV, is highest (1.26) at +1.30 eV. Within 1.5 eV of the Fermi level it is lowest (0.33) at the lower end of that range.", "The rest of the states lies in shells that aren't named, such as most elements' outer s, or in no orbital, as between the atoms. At the Fermi level it is so large that the named shells are a poor description. Most metals' empty p shells aren't projected on, so their neighbours' counts and shares take in part of that weight."]}, "run_times": {"this_property": ["Our DFT code, r²SCAN single point with density of states, 2 runs (19 atoms, 5×5×5 k-mesh, 9×9×9 k-mesh for the density of states): 28 s each on 16 vCPUs (AMD EPYC).", "Of these, the runs added for the analysis of the shells (methods run: r²SCAN) used 7.5 vCPU-minutes.", "Of these, the runs added for the analysis of the Fermi level (methods run: r²SCAN) used 7.5 vCPU-minutes.", "A calculation may also rest on runs that weren't added for it."]}}